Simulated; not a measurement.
{"formula": "MgAg6Sn", "space_group": "P4/mmm", "property": "plasma frequency and Fermi velocity", "method": {"name": "r²SCAN", "program": "The DFT code and BoltzTraP2 26.3.1", "known_error": "In our tests on 28 metals, its plasma frequencies missed the measured ones by 13% in the median and were mostly too high, most of all in the magnets Fe and FeSn, at 1.7 and 2.6 times the measured."}, "notes": ["BoltzTraP2 interpolated the bands from 891 irreducible k-points. The sums over the Fermi surface are at 300 K, without spin–orbit coupling. The plasma frequency is Drude's, unscreened. All electrons are taken to have one mean free path λ, which isn't calculated. Correlations that make electrons heavier are left out.", "The remaining notes are on the crystal's structure and ground state.", "r²SCAN puts grey tin, the reference for Sn, about 0.1 eV per atom too far below white tin, the metal (against the real difference in Mehl et al., arXiv:2010.07168). So a metal's formation energy can be about 0.1 eV too high for each Sn atom, as our fit to measured intermetallics also finds, with a wide scatter. That changes its energy above the hull only where elemental Sn is a competing phase."], "structure": {"cell": {"a": 5.86, "c": 4.218}, "sites": [["Mg", "1a", 0, 0, 0], ["Ag", "2f", 0, 0.5, 0], ["Ag", "4k", 0.2453, 0.2453, 0.5], ["Sn", "1c", 0.5, 0.5, 0]], "relaxed_in": "r²SCAN", "starting_structure": "a calculated one from the Alexandria database"}, "values": {"plasma_frequency_eV": 7.19, "rms_fermi_velocity_1e5_m_per_s": 11.1, "resistivity_times_mean_free_path_1e-16_ohm_m2": 11.0, "lowest_plasma_frequency_eV": 7.04, "highest_plasma_frequency_eV": 7.47, "resistivity_times_mean_free_path_along_best_axis_1e-16_ohm_m2": 10.3, "resistivity_times_mean_free_path_along_worst_axis_1e-16_ohm_m2": 11.3}, "ground_state": {"method": "r²SCAN", "program": "dft", "energy_above_hull_meV_per_atom": 27, "magnetic_order": "none"}, "notes_on_the_results": {"notes": ["The plasma frequency is 7.04 eV in the ab plane and 7.47 along c, with a root mean square of 7.19. On their own k-mesh, these sums have 0.29 states per eV and atom at the Fermi level.", "The resistivity times λ is 11.3 × 10⁻¹⁶ Ω m² in the ab plane and 10.3 along c, with a harmonic mean of 11.0."]}, "run_times": {"this_property": ["r²SCAN single point with band energies, 2 runs (8 atoms, 300 k-points): 17 s (bands at 64 k-points) and 23 s (bands at 150 k-points) on 4 vCPUs (AMD EPYC).", "r²SCAN single point with band energies, 5 runs (8 atoms, 300 k-points): from 11 s to 17 s (both of those: bands at 320 k-points) on 16 vCPUs (AMD EPYC), summing to 67 s.", "BoltzTraP2, band interpolation and Boltzmann transport, 4 runs (8 atoms, 4 bands): from 9 s (64 irreducible k-points) to 19 s (891 irreducible k-points) on 4 vCPUs (Intel Xeon), summing to 51 s.", "Together these used 24 vCPU-minutes."]}}